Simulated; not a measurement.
{"formula": "C5H5AlBr3N", "space_group": "P2_1/c", "property": "refractive index and optical absorption", "method": {"name": "r²SCAN+rVV10 by independent particles, moved to HSE06's gap, without excitons, local fields, phonons or spin–orbit coupling", "program": "dft", "known_error": "In our tests on three crystals of molecules or rare-gas atoms the refractive index was 6 to 9% too high, partly because their relaxed cells are denser than the measured ones."}, "notes": ["Local fields, which are strong in a molecule or a molecular ion, would lower the index most along its bonds, and can halve the birefringence.", "The onsets rest on HSE06's gap, which is too narrow in such crystals, and leave out excitons, which lower a real edge and so take back much of that error, or reverse it. In our two tests, that gap lay 0.3 and 0.4 eV above the measured edge of absorption.", "Coordinates of k are in the reciprocal axes of the conventional cell.", "The remaining notes are on the crystal's structure and ground state.", "In a crystal of molecules, the gap in r²SCAN+rVV10 was typically 35 to 45% narrower than by G₀W₀ in our tests."], "caution": "Some of these results are doubtful; see the notes after them.", "values": {"refractive_index_at_long_wavelengths": 1.72, "electronic_permittivity": 2.97, "refractive_index_at_589_nm": 1.76, "refractive_index_at_589_nm_by_polarisation": {"at 14° from c": 1.64, "along b": 1.78, "at 41° from a": 1.83}, "birefringence_at_long_wavelengths": 0.173, "birefringence_at_589_nm": 0.191, "abbe_number": 31, "onset_of_direct_absorption_at_1_per_μm_eV": 4.76, "onset_above_band_gap_eV": 0.05, "onset_of_direct_absorption_at_10_per_μm_eV": 5.14, "direct_absorption_at_589_nm_per_μm": 0, "efficiency_of_an_ideal_solar_cell_0.5_μm_thick_by_direct_absorption_percent": 0.0}, "structure": {"cell": {"a": 6.618, "b": 16.008, "c": 10.114, "beta": 116.87}, "sites": [["N", "4e", 0.2283, 0.1972, 0.2203], ["H", "4e", 0.1088, 0.7128, 0.4302], ["H", "4e", 0.1048, 0.5379, 0.7147], ["H", "4e", 0.2026, 0.5624, 0.4368], ["H", "4e", 0.4393, 0.6703, 0.1303], ["H", "4e", 0.4956, 0.0179, 0.3712], ["Al", "4e", 0.3054, 0.1864, 0.7182], ["C", "4e", 0.0182, 0.1675, 0.1359], ["C", "4e", 0.0314, 0.5836, 0.3678], ["C", "4e", 0.1399, 0.0283, 0.2167], ["C", "4e", 0.3565, 0.0589, 0.304], ["C", "4e", 0.3946, 0.1436, 0.304], ["Br", "4e", 0.029, 0.1248, 0.5126], ["Br", "4e", 0.3379, 0.1266, 0.9325], ["Br", "4e", 0.3494, 0.6865, 0.7841]], "relaxed_in": "r²SCAN+rVV10", "starting_structure": "a measured one from the Crystallography Open Database"}, "ground_state": {"method": "r²SCAN+rVV10", "program": "dft", "energy_above_hull_meV_per_atom": 148, "magnetic_order": "none"}, "notes_on_the_results": {"notes": ["Every transition is moved up by 0.89 eV, which makes the least direct gap 4.72 eV, as in HSE06. That is also its band gap.", "The transition across r²SCAN+rVV10's least direct gap, at the zone-boundary point k = (0.5, 0, 0), is forbidden or nearly so: its Kane energy 2|p|²/m is under 0.01 eV. The first transition at that point whose mean Kane energy is 1 eV or more lies 0.68 eV higher.", "Some polarisation reaches 1 per μm at 4.74 eV, and at 4.86 eV all of them do, a spread of 0.12 eV. The first polarisation lies at 55° from c and the last along b, 90° apart.", "Up to 12 eV, the mean ε₂, smoothed by 0.1 eV, has 5 peaks, of which the lowest in energy and the most prominent are 1.7 at 5.5 eV, 3.7 at 6.4 eV, 4.0 at 9.5 eV and 3.7 at 10.5 eV.", "Spin–orbit coupling, which is left out, narrows the band gap by 0.06 eV, and may move the onsets by as much."]}, "run_times": {"this_property": ["HSE06 single point with band energies (60 atoms, 6 k-points, bands at 6 k-points): 43 s on 32 vCPUs (Intel Xeon).", "r²SCAN+rVV10 single point with independent-particle optics (60 atoms, 24 k-points, 303 bands, k·p interpolation between the k-points): 99 s on 16 vCPUs (Intel Xeon).", "r²SCAN+rVV10 single point with independent-particle optics (60 atoms, 24 k-points, 1 k-point for the optics, 108 empty bands): 23 s on 16 vCPUs (AMD EPYC).", "Together these used 55 vCPU-minutes."]}}